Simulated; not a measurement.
{"formula": "KCoF3", "space_group": "Pm-3m", "property": "the optical frequencies, with the atoms that move in each", "method": {"name": "lattice dynamics at Γ, starting from the crystal as relaxed in PBE+U (U = 3.32 eV on Co)", "program": "our DFT code", "run_in": "PBE+U", "as_run": ["Our DFT code calculated the vibrations at Γ by perturbation theory in PBE+U, for the relaxed crystal, in its magnetic order and averaged over that order's domains."], "in_general": "The harmonic frequencies at the zone centre of the primitive cell are calculated in the ground state's own method and magnetic order, for a metal or an insulator. They leave out the longitudinal shift, anharmonicity and the rest of the zone, so they can't show that a crystal is stable. Against 15 or more crystals' measurements, r²SCAN's and HSE06's highest frequency was typically 2 or 3% off, more if soft. Our DFT code gives the force constants, or VASP the forces on displaced atoms, from which our own scripts take them. The scripts impose the crystal's symmetry and the acoustic sum rule, and find the modes."}, "values": {"lowest_optical_vibration_at_Γ_in_cm⁻¹": 112, "highest_vibration_at_Γ_without_the_longitudinal_shift_in_cm⁻¹": 385}, "structure": {"cell": {"a": 4.137}, "sites": [["K", "1a", 0, 0, 0], ["Co", "1b", 0.5, 0.5, 0.5], ["F", "3c", 0, 0.5, 0.5]], "relaxed_in": "PBE+U (U = 3.32 eV on Co)", "starting_structure": "a measured one from the Crystallography Open Database"}, "notes_on_the_results": {"notes": ["Our DFT code calculated the vibrations at Γ by perturbation theory in PBE+U, for the relaxed crystal, in its magnetic order and averaged over that order's domains.", "Optical vibrations at Γ in cm⁻¹, each with the element that has the largest share of its kinetic energy: 112 (×3, 74% K), 154 (×3, 100% F), 204 (×3, 60% F), 385 (×3, 87% F). In a polar crystal these are the transverse frequencies.", "Each element's frequency in cm⁻¹, if one of its atoms moved in every primitive cell, all in step, with the other atoms held, as a root mean square over sites and directions: K 98, Co 192 and F 245. The root mean square of all the frequencies at Γ, with the three acoustic ones as zero, is 213 cm⁻¹."]}, "run_times": {"this_calculation": ["Our DFT code, PBE+U DFPT Γ-point phonons with their ground state (10 atoms, 4×4×4 k-mesh, spin-polarised): 22 s on 16 vCPUs (AMD EPYC)."]}}